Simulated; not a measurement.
{"formula": "Zr2FePdCu2In2", "space_group": "P-4m2", "property": "Bader charges", "method": {"name": "r²SCAN, with Bader's analysis of the density", "program": "our DFT code", "known_error": "In our tests on over 100 crystals, our DFT code's and VASP's mean charges of an element differed by 0.01 e in the median, and by about 0.3 e at most, in perchlorates, where our DFT code's match a calculation with all the electrons."}, "notes": ["Sites are numbered by element in the order of the structure's list, and are given only where an element's atoms differ by 0.05 e or more.", "A Bader charge is not an oxidation state: in a salt it's usually smaller, and in an alloy it also counts how the atoms share the space.", "Our own script averages the atoms' charges, and gives any maximum of the density on a bond between two like atoms of a non-metal or metalloid to those atoms.", "Electrons between the atoms, as in an electride, count as an atom's unless the density has a maximum there.", "The remaining notes are on the crystal's structure and ground state.", "r²SCAN puts the magnetic metals Cr, Fe and Co too low in energy beside many of their compounds, so one that has been made can seem unstable, most of all where that element is among its competing phases.", "r²SCAN can give a metal moments that are too large, or that the real one lacks, and can choose the wrong order."], "structure": {"cell": {"a": 4.547, "c": 6.476}, "sites": [["Zr", "2g", 0, 0.5, 0.2474], ["Fe", "1a", 0, 0, 0], ["Pd", "1c", 0.5, 0.5, 0.5], ["Cu", "1b", 0.5, 0.5, 0], ["Cu", "1d", 0, 0, 0.5], ["In", "2g", 0, 0.5, 0.7592]], "relaxed_in": "r²SCAN", "starting_structure": "a calculated one from the Open Quantum Materials Database"}, "values": {"mean_charges_e": {"Zr": 1.45, "Fe": -0.56, "Pd": -1.14, "Cu": -0.55, "In": -0.05}, "charges_of_unlike_sites_e": {"Cu1": -0.58, "Cu2": -0.52}, "mean_basin_volumes_Å3": {"Zr": 14.4, "Fe": 16.1, "Pd": 20.2, "Cu": 15.5, "In": 18.8}}, "ground_state": {"method": "r²SCAN", "program": "our DFT code", "energy_above_hull_meV_per_atom": 54, "magnetic_order": "antiferromagnetic"}, "run_times": {"this_property": ["Our DFT code, r²SCAN single point with Bader charges (16 atoms, 320 k-points, spin-polarised): 69 s on 16 vCPUs (Intel Xeon)."]}}